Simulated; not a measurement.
{"material": "amorphous SiO₂/largely crystalline HfO₂ with an oxide layer of 50% Be and 50% C, at 3.6×10¹⁴ cations/cm²", "family": "thinner and thicker dipole layers between amorphous silica and largely crystalline hafnia", "design": {"dopant": "Be", "codopant": "C", "share": 50, "cations": 4}, "added_cations_1e14_per_cm2": {"Be": 1.81, "C": 1.81}, "method": "Learned potentials made this structure. NEP89 quenched the two films, and PET-MAD relaxed them, and then, with every mass set to 25 u, melted the middle of the stack at 5000 K, held it at 3200 K for 4.5 ps, cooled it to 1400 K in 9 ps and then to 100 K, and relaxed it. r²SCAN at 500 eV (PAW, Γ point, dipole correction) then relaxed it for up to 12 steps, towards 0.12 eV/Å. Atoms tagged 0 stayed where the potentials put them, and those tagged 2 moved as one body. The undoped stacks' and crystalline oxides' values were calculated beforehand in the DFT code, with the same PAW files. A threshold shift is the vacuum step of a blank, which is the same stack with a layer of HfO₂, less this stack's. In trials with C alone, at eight cations a cell, no chain of bonds joined the silica to the hafnia in 12 of 16 cells. The shift of such a cell is that of two separate faces with the oxide between them, and not of a bonded gate stack. About half of the carbon was free CO₂. The blank's layer has as many cations as this one. What HSE06 adds to the blank is taken from a blank with eight. No cell was tested for whether bonds still join the silica to the hafnia.", "check_against_measurements": "At this dose the method failed its check. With La, Al and Y, mean shifts from the blank were 0.165 V off, where predicting no shift gives 0.166, though the three came out in the measured order. From the stack with no layer, which wasn't the check's zero, they were 0.05 V off. The measured values were interpolated or scaled from other doses, and the other elements and quantities are unchecked at this one. No measured shift was compared for Be. No measured shift was compared for C.", "limits": "There is no silicon channel, gate metal or fixed charge, and the layer was put at the interface by hand. The potentials have no explicit long-range electrostatics. PET-MAD's energies favour large dipoles more than r²SCAN's do, so it probably exaggerates differences between layers. The slab's free faces can set its gap. The melt's height is fixed by an assumed volume for each oxide, which the added thickness mostly repeats.", "note": "This is one small glass. Its step scatters from glass to glass by 0.6 to 1.2 V, depending on the layer, so only the mean of many is a prediction. A state's shares are as the DFT code divides it among the atoms, and another division would give other shares.", "zero_of_the_shifts": "The blank only adds HfO₂ to HfO₂, which should shift nothing, yet its vacuum step lies 0.21 ± 0.05 V from that of the stack with no layer, for an unknown cause. So the zero of these shifts is unsure by about that much, and those from the blank were mostly more negative than the measured ones. This layer's mean shift is negative from the blank and positive from the stack with no layer, so the calculation doesn't show which way it moves a threshold.", "threshold_shift_of_all_cells_V": {"mean": -0.078, "standard_error": 0.097, "cells": 120, "mean_from_the_stack_with_no_layer": 0.145}, "r2SCAN": {"vacuum_step_hafnia_less_silica_eV": -0.844, "slab_gap_eV": 4.457, "highest_filled_state_shares": {"O": 0.95, "Si": 0.0, "Hf": 0.05, "C": 0.0, "Be": 0.0}, "lowest_empty_state_shares": {"O": 0.46, "Si": 0.07, "Hf": 0.1, "C": 0.37, "Be": 0.0}, "threshold_shift_V": 0.083, "largest_force_left_eV_per_angstrom": 0.073, "dopants": {"Be": {"effective_coordination_number": 2.68, "oxygen_bond_angstrom": 1.525, "share_of_its_oxygens_on_Si": 0.67, "share_of_its_oxygens_on_Hf": 0.17}, "C": {"effective_coordination_number": 2.9, "oxygen_bond_angstrom": 1.275, "share_of_its_oxygens_on_Si": 0.5, "share_of_its_oxygens_on_Hf": 0.33}}, "Si_O_Si_bridges": 41, "oxygens_on_one_Si": 14, "O_O_bonds": 0}, "structure_from_the_learned_potentials": {"cell_angstrom": [10.5, 10.5, 28.0], "elements": "O Si O O O Si Si Si Si O O Si O O Si O O Si O O O Si O O O O O Si Si Si O O O O O Si O Si O Si O O O Si Si O O O Si Si O O Si O Si O O O O O O Si O O Si O O O O O O Si Hf O O Hf O Hf O Hf O O Hf O Hf O O O O O Hf Hf Hf O O Hf O O O Hf O Hf O Hf O O O O Hf Hf Hf Hf O Hf O O O Hf O O O O O Hf O Hf O O O O Hf O O O O Hf O O O O O Hf O O O C O Be O O Be O C O", "tags": "0001011010000111101011011110001101000101110000011001111010000110010101112222112111222211111122212211222211112211122221122121221111122111212222111111111111", "positions_angstrom": [[9.705, 2.914, 5.375], [5.353, 4.503, 6.786], [2.316, 9.972, 5.899], [6.257, 3.6, 10.713], [0.91, 6.389, 7.715], [8.856, 6.152, 12.091], [4.746, 1.235, 13.971], [0.956, 6.766, 6.116], [1.047, 5.549, 13.024], [6.154, 0.969, 7.981], [7.594, 1.298, 5.813], [10.492, 2.656, 8.525], [0.578, 3.699, 7.43], [7.456, 8.878, 9.916], [5.706, 2.145, 11.157], [2.468, 10.066, 10.117], [2.75, 9.694, 15.185], [9.18, 1.547, 6.151], [5.097, 9.775, 10.018], [6.654, 5.392, 6.406], [2.471, 6.067, 12.489], [2.033, 0.464, 14.609], [1.204, 1.643, 8.903], [8.46, 0.232, 16.188], [7.759, 6.678, 13.114], [5.178, 2.174, 12.692], [8.758, 4.54, 11.869], [7.882, 5.614, 7.412], [3.874, 9.891, 6.436], [2.011, 6.292, 8.901], [10.329, 6.522, 12.671], [6.368, 6.262, 10.034], [5.508, 2.968, 6.268], [1.496, 7.279, 10.121], [10.183, 0.298, 5.802], [0.75, 9.684, 6.365], [4.953, 0.424, 5.733], [7.626, 7.272, 9.661], [9.308, 1.839, 7.75], [2.747, 6.658, 11.036], [10.426, 10.322, 10.494], [3.851, 7.796, 11.102], [0.666, 5.363, 5.293], [6.073, 1.426, 6.415], [3.725, 6.947, 6.598], [9.153, 5.271, 6.567], [5.13, 4.514, 8.407], [2.749, 5.299, 10.007], [9.938, 3.46, 11.584], [10.303, 4.247, 6.108], [4.221, 5.457, 6.141], [10.097, 3.354, 9.954], [1.122, 0.028, 9.385], [9.587, 9.719, 14.078], [6.31, 4.701, 9.519], [3.804, 10.355, 8.0], [9.619, 2.033, 12.252], [2.442, 7.147, 5.662], [4.506, 8.368, 6.361], [0.769, 9.697, 7.998], [0.193, 8.203, 5.899], [6.521, 9.79, 10.822], [6.814, 0.87, 11.067], [7.91, 7.113, 8.062], [4.909, 0.551, 8.95], [0.078, 8.98, 16.616], [7.689, 4.542, 8.633], [4.62, 1.758, 9.991], [3.37, 6.848, 8.195], [0.655, 0.789, 15.474], [8.831, 6.85, 10.624], [9.915, 10.146, 15.658], [0.919, 6.555, 22.268], [0.911, 2.553, 20.7], [0.919, 5.078, 20.885], [4.417, 1.301, 22.281], [9.158, 5.918, 15.706], [2.67, 4.7, 17.37], [2.668, 5.405, 22.701], [0.929, 2.22, 18.606], [4.435, 3.482, 17.133], [1.253, 6.159, 17.527], [6.166, 3.965, 21.174], [6.169, 0.153, 22.707], [0.915, 1.298, 22.28], [7.915, 10.332, 20.886], [7.528, 8.34, 16.642], [2.67, 3.712, 19.108], [6.505, 8.99, 12.262], [4.108, 6.042, 17.846], [5.979, 4.908, 17.437], [4.457, 2.16, 18.608], [7.917, 6.554, 22.271], [4.414, 7.802, 20.693], [0.917, 10.333, 20.879], [9.852, 4.998, 17.318], [2.666, 2.595, 22.655], [7.912, 2.555, 20.695], [2.701, 1.249, 18.387], [7.643, 6.938, 15.087], [6.169, 7.844, 22.648], [7.916, 1.303, 22.279], [4.418, 10.33, 20.892], [2.667, 3.963, 21.179], [9.701, 3.782, 19.085], [5.766, 1.024, 15.177], [0.908, 3.572, 17.068], [7.927, 3.943, 17.24], [6.167, 9.216, 21.176], [9.666, 9.219, 21.165], [6.529, 10.218, 16.52], [10.264, 0.198, 12.423], [9.684, 1.324, 18.415], [4.418, 6.549, 22.276], [2.661, 7.847, 22.646], [9.659, 2.599, 22.657], [7.913, 7.804, 20.686], [0.68, 8.022, 18.288], [2.626, 8.583, 18.86], [9.668, 5.41, 22.699], [4.416, 5.078, 20.886], [6.266, 5.758, 15.679], [9.667, 7.85, 22.636], [4.541, 7.876, 18.518], [4.414, 2.551, 20.696], [2.666, 9.216, 21.171], [6.262, 8.92, 14.441], [0.734, 4.077, 12.42], [4.896, 10.196, 13.166], [6.269, 1.176, 17.986], [7.924, 7.884, 18.598], [9.668, 0.155, 22.697], [6.167, 5.403, 22.699], [9.599, 9.038, 19.105], [4.732, 8.881, 16.756], [8.036, 2.43, 18.572], [2.662, 0.153, 22.7], [9.482, 6.603, 18.438], [7.916, 5.082, 20.883], [0.919, 7.804, 20.682], [6.164, 2.596, 22.65], [9.665, 3.967, 21.18], [6.139, 3.573, 19.106], [6.444, 6.489, 18.57], [1.557, 0.321, 13.051], [5.881, 9.368, 13.348], [3.216, 4.992, 15.359], [3.562, 9.119, 10.442], [6.197, 9.072, 19.021], [3.045, 7.197, 15.164], [3.57, 8.612, 15.724], [1.329, 5.841, 14.625], [2.596, 6.046, 15.035], [3.251, 1.592, 14.447]]}, "structure_after_r2SCAN": {"cell_angstrom": [10.5, 10.5, 28.0], "elements": "O Si O O O Si Si Si Si O O Si O O Si O O Si O O O Si O O O O O Si Si Si O O O O O Si O Si O Si O O O Si Si O O O Si Si O O Si O Si O O O O O O Si O O Si O O O O O O Si Hf O O Hf O Hf O Hf O O Hf O Hf O O O O O Hf Hf Hf O O Hf O O O Hf O Hf O Hf O O O O Hf Hf Hf Hf O Hf O O O Hf O O O O O Hf O Hf O O O O Hf O O O O Hf O O O O O Hf O O O C O Be O O Be O C O", "tags": "0001011010000111101011011110001101000101110000011001111010000110010101112222112111222211111122212211222211112211122221122121221111122111212222111111111111", "positions_angstrom": [[9.705, 2.914, 5.375], [5.353, 4.503, 6.786], [2.316, 9.972, 5.899], [6.251, 3.607, 10.701], [0.91, 6.389, 7.715], [8.854, 6.134, 12.041], [4.733, 1.249, 13.95], [0.956, 6.766, 6.116], [1.031, 5.522, 13.007], [6.154, 0.969, 7.981], [7.594, 1.298, 5.813], [10.492, 2.656, 8.525], [0.578, 3.699, 7.43], [7.476, 8.882, 9.908], [5.708, 2.154, 11.145], [2.469, 10.063, 10.112], [2.82, 9.746, 15.14], [9.18, 1.547, 6.151], [5.106, 9.772, 10.008], [6.654, 5.392, 6.406], [2.45, 6.058, 12.476], [2.037, 0.465, 14.546], [1.204, 1.643, 8.903], [8.463, 0.165, 16.11], [7.734, 6.701, 13.01], [5.203, 2.188, 12.683], [8.74, 4.523, 11.844], [7.882, 5.614, 7.412], [3.874, 9.891, 6.436], [2.011, 6.292, 8.901], [10.318, 6.496, 12.642], [6.376, 6.27, 10.03], [5.508, 2.968, 6.268], [1.5, 7.281, 10.116], [10.183, 0.298, 5.802], [0.75, 9.684, 6.365], [4.953, 0.424, 5.733], [7.637, 7.276, 9.655], [9.308, 1.839, 7.75], [2.745, 6.649, 11.031], [10.417, 10.318, 10.469], [3.848, 7.789, 11.105], [0.666, 5.363, 5.293], [6.073, 1.426, 6.415], [3.725, 6.947, 6.598], [9.153, 5.271, 6.567], [5.13, 4.514, 8.407], [2.738, 5.292, 9.997], [9.924, 3.446, 11.57], [10.303, 4.247, 6.108], [4.221, 5.457, 6.141], [10.087, 3.355, 9.941], [1.125, 0.028, 9.38], [9.597, 9.657, 14.005], [6.311, 4.709, 9.516], [3.804, 10.355, 8.0], [9.609, 2.016, 12.233], [2.442, 7.147, 5.662], [4.506, 8.368, 6.361], [0.769, 9.697, 7.998], [0.193, 8.203, 5.899], [6.538, 9.803, 10.796], [6.822, 0.886, 11.027], [7.91, 7.113, 8.062], [4.909, 0.551, 8.95], [0.105, 8.904, 16.502], [7.689, 4.542, 8.633], [4.611, 1.752, 9.993], [3.37, 6.848, 8.195], [0.645, 0.746, 15.403], [8.865, 6.826, 10.571], [9.92, 10.083, 15.585], [0.948, 6.45, 22.133], [0.939, 2.448, 20.564], [0.948, 4.973, 20.749], [4.446, 1.196, 22.145], [9.156, 5.828, 15.566], [2.695, 4.605, 17.218], [2.697, 5.3, 22.565], [0.944, 2.144, 18.467], [4.456, 3.401, 16.976], [1.276, 6.059, 17.414], [6.195, 3.86, 21.039], [6.198, 0.048, 22.571], [0.944, 1.193, 22.144], [7.944, 10.227, 20.75], [7.562, 8.269, 16.526], [2.706, 3.625, 18.963], [6.502, 9.016, 12.232], [4.124, 5.937, 17.738], [6.0, 4.821, 17.3], [4.462, 2.094, 18.473], [7.946, 6.449, 22.135], [4.442, 7.697, 20.557], [0.946, 10.228, 20.743], [9.874, 4.903, 17.17], [2.694, 2.49, 22.519], [7.941, 2.45, 20.559], [2.717, 1.173, 18.229], [7.653, 6.88, 14.994], [6.198, 7.739, 22.512], [7.945, 1.198, 22.143], [4.447, 10.224, 20.756], [2.696, 3.858, 21.043], [9.733, 3.692, 18.94], [5.735, 0.997, 15.158], [0.936, 3.483, 16.914], [7.947, 3.857, 17.11], [6.195, 9.111, 21.04], [9.695, 9.114, 21.029], [6.527, 10.135, 16.46], [10.262, 0.181, 12.396], [9.709, 1.244, 18.288], [4.446, 6.444, 22.14], [2.689, 7.742, 22.51], [9.688, 2.494, 22.521], [7.941, 7.699, 20.55], [0.708, 7.915, 18.171], [2.654, 8.457, 18.724], [9.697, 5.304, 22.563], [4.445, 4.973, 20.75], [6.279, 5.698, 15.557], [9.696, 7.745, 22.5], [4.58, 7.761, 18.398], [4.442, 2.446, 20.56], [2.694, 9.11, 21.035], [6.231, 8.928, 14.396], [0.722, 4.057, 12.39], [4.88, 10.217, 13.115], [6.286, 1.104, 17.906], [7.957, 7.787, 18.475], [9.697, 0.05, 22.561], [6.196, 5.298, 22.563], [9.628, 8.936, 18.973], [4.755, 8.802, 16.66], [8.053, 2.34, 18.439], [2.691, 0.048, 22.564], [9.5, 6.5, 18.295], [7.945, 4.977, 20.748], [0.948, 7.699, 20.546], [6.193, 2.49, 22.514], [9.694, 3.862, 21.044], [6.156, 3.498, 18.968], [6.461, 6.408, 18.427], [1.564, 0.292, 12.988], [5.86, 9.389, 13.308], [3.282, 5.047, 15.239], [3.558, 9.12, 10.457], [6.24, 8.989, 18.878], [2.947, 7.245, 15.09], [3.578, 8.606, 15.651], [1.314, 5.784, 14.604], [2.587, 6.064, 14.968], [3.223, 1.626, 14.37]]}, "run_times": ["melt and quench of 2 cells with the learned potential PET-MAD, 64 runs (154 atoms): 2,190 to 4,213 s each on 4 vCPUs (AMD EPYC, Intel Xeon).", "r²SCAN relaxation, 121 runs (154 atoms): 111 to 4,008 s each on 16 vCPUs (AMD EPYC, Intel Xeon).", "HSE06 single point, 4 runs (154 atoms): 328 to 388 s each on 16 vCPUs (AMD EPYC)."]}